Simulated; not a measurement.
{"formula": "Sc5Co2Bi", "space_group": "I4/mcm", "property": "relaxed structure and formation energy", "method": {"name": "r²SCAN", "program": "our DFT code", "known_error": "On magnetic metals in our tests, it missed measured formation enthalpies by 0.08 eV per atom and volumes by 2% on average. Its competing phases and elements may have used any of our builds. Put on one zero, their energies agreed within 0.13 meV per atom in nine of ten, but about one magnetic run in fifty ended in another state."}, "notes": ["A learned potential took the relaxation's first steps, and DFT finished it. No distortion of lower symmetry was looked for, except any that an order of spins or orbitals brings, so the crystal may be unstable against one.", "The values with spin–orbit coupling rest on a further run, with no atom moved and the spins started along c. All the others leave it out. In our tests on six compounds, our DFT code and VASP differed by 0.01 eV per atom on average in the coupling's effect on the formation energy.", "The hull is built from a list of measured and predicted phases of these elements, in the same method. Most of those were relaxed by a learned potential and then loosely by DFT, which in a few left the potential's cell as it was.", "In our tests the cohesive energies of 22 transition metals missed by 0.4 eV per atom on average, and a compound carries its elements' errors in proportion.", "Without spin–orbit coupling, which lowers free atoms of Tl, Pb, Bi and Po, the cohesive energy is too high.", "The states at the Fermi level are averaged over about 0.1 eV.", "A label such as Sc1 counts that element's sites, in the structure's order.", "The formation energy is relative to hcp Sc (ferromagnetic in r²SCAN, unlike the real metal; the moments lower that metal by about 40 meV per Sc atom), ferromagnetic fcc Co (lower in r²SCAN than its usual form) and rhombohedral Bi.", "Our list of phases has no other structure of this formula, so none was compared.", "r²SCAN puts the magnetic metals Cr, Fe and Co too low in energy beside many of their compounds, so one that has been made can seem unstable, most of all where that element is among its competing phases. In our tests, the formation energies of CoSb, Co₂P, Zr₂Co, HfCo₂, FeGe, FeSi and Cr₃Si lay about 0.1 to 0.2 eV per atom above measured ones, but those of Pt's alloys with Cr or Fe (CrPt₃, FePt, FePt₃ and Fe₃Pt) lay about as far below.", "r²SCAN can give a metal moments that are too large, or that the real one lacks, and can choose the wrong order."], "caution": "Some of these results are doubtful; see the notes after them.", "values": {"formation_energy_eV_per_atom": -0.343, "energy_above_hull_meV_per_atom": 57, "cohesive_energy_eV_per_atom": 4.33, "band_gap_eV": 0.0, "states_at_fermi_level_per_eV_per_atom": 0.45, "unenhanced_sommerfeld_coefficient_mJ_per_K2_per_mol_of_atoms": 1.06, "density_g_per_cm3": 5.52, "volume_Å3_per_atom": 20.73, "magnetic_order": "antiferromagnetic", "kind_of_order_is_decided_in_this_method": true, "net_moment_μB_per_formula_unit": 0.0, "formation_energy_with_spin_orbit_eV_per_atom": -0.332, "band_gap_with_spin_orbit_eV": 0.0, "states_at_fermi_level_with_spin_orbit_per_eV_per_atom": 0.46, "dimensions_of_bonding": 3, "is_polar": false, "nearest_neighbours_Å": {"Sc–Co": 2.65, "Sc–Bi": 3.1}, "neighbours": {"Sc1": "4 Co at 2.69 Å, 8 Sc at 3.14 Å and 2 Bi at 3.46 Å", "Sc2": "3 Co (1 at 2.65 and 2 at 2.71 Å), 2 Bi at 3.10 Å and 8 Sc at 3.14 to 3.67 Å", "Co": "8 Sc (2 at 2.65, 2 at 2.69 and 4 at 2.71 Å) and 1 Co at 2.67 Å", "Bi": "10 Sc (8 at 3.10 and 2 at 3.46 Å)"}, "lowest_mixture_of_other_formulas": [{"formula": "Sc12Co5Bi", "space_group": "Immm", "share_of_atoms": 0.45, "formation_energy_eV_per_atom": -0.284, "structure_is_from": "OQMD"}, {"formula": "Sc2Bi", "space_group": "P4/nmm", "share_of_atoms": 0.3, "formation_energy_eV_per_atom": -0.66, "structure_is_by_analogy": true}, {"formula": "ScCo", "space_group": "Pm-3m", "share_of_atoms": 0.25, "formation_energy_eV_per_atom": -0.295, "structure_is_from": "the Materials Project"}], "energy_above_that_mixture_meV_per_atom": 57}, "structure": {"cell": {"a": 6.92, "c": 13.85}, "sites": [["Sc", "4c", 0, 0, 0], ["Sc", "16l", 0.1608, 0.6608, 0.1273], ["Co", "8h", 0.3636, 0.8636, 0], ["Bi", "4a", 0, 0, 0.25]], "relaxed_in": "r²SCAN", "before_relaxation": {"source": "a calculated one from the Alexandria database", "space_group": "I4/mcm", "cell": {"a": 6.893, "c": 14.029}, "sites": [["Sc", "4c", 0, 0, 0], ["Sc", "16l", 0.1639, 0.6639, 0.1257], ["Co", "8h", 0.3662, 0.8662, 0], ["Bi", "4a", 0, 0, 0.25]]}}, "notes_on_the_results": {"notes": ["In its magnetic order, a distortion strains the crystal by up to 1.2% and shifts atoms by up to 0.09 Å, which is averaged out in the structure that is given."]}, "run_times": {"relaxation_and_ground_state": ["The learned potential PET-OMat, first guess at the structure, which DFT may not use (16 atoms): 8 s on 4 vCPUs (AMD EPYC).", "Our DFT code, r²SCAN single point, 3 runs (16 atoms): from 10 s (147 k-points, light settings) to 54 s (128 k-points, spin-polarised, light settings) on 4 vCPUs (AMD EPYC), summing to 1.7 min.", "Our DFT code, r²SCAN single point, 10 runs (spin-polarised): from 17 s (16 atoms, 147 k-points, light settings) to 2.7 min (32 atoms, 64 k-points, light settings) on 16 vCPUs, summing to 8.1 min.", "Our DFT code, r²SCAN relaxation, 2 runs (spin-polarised): 41 s (16 atoms, 147 k-points, 6 steps) and 2.1 min (32 atoms, 60 k-points, 9 steps) on 16 vCPUs (AMD EPYC).", "Our DFT code, r²SCAN single point, 3 runs (spin-polarised, light settings): from 85 s (16 atoms, 147 k-points) to 3.6 min (32 atoms, 64 k-points) on 16 vCPUs, summing to 8.4 min.", "Our DFT code, r²SCAN single point with band energies (32 atoms, 144 k-points, bands at 91 k-points, spin-polarised): 98 s on 16 vCPUs (AMD EPYC).", "Our DFT code, r²SCAN single point with density of states (32 atoms, 45 k-points, 360-point k-mesh for the density of states, spin-polarised): 85 s on 16 vCPUs (Intel Xeon).", "Our DFT code, r²SCAN+SOC single point with density of states (32 atoms, 45 k-points, 360-point k-mesh for the density of states): 7.7 min on 16 vCPUs (Intel Xeon).", "Together these used 8.1 vCPU-hours."]}}